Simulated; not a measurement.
{"formula": "Pb2SmAl3O8", "space_group": "Pn-3m", "property": "point defect", "of": {"defect": "Tl on Pb's site"}, "method": {"name": "HSE06 supercell at one k-point, with the atoms held where r²SCAN left them after a search in PBEsol, and corrected for its size", "program": "VASP 6.6.1, with our DFT code for the band gap and the permittivities, and pydefect 0.10.1 for the correction"}, "notes": ["Charges from +1 to −1 were calculated, in a supercell of 56 atoms whose images lie 9.5 Å apart. There, at one mean-value k-point, away from Γ, VASP relaxed nine defect structures with PBEsol, and then, with r²SCAN, the best at each charge that the defect held. A relaxation stops, often at its first step in the second functional, once it is predicted to gain under 4 meV more in the first or 8 meV in the second, and that gain is counted. One that runs out of steps may have up to 50 meV left. The size correction (after Kumagai and Oba) uses a static permittivity of 14.6.", "Only the nearest neighbours are listed, so longer bonds may be left out.", "In such a compound of Pb, HSE06's gap may be too wide as well as too narrow, and the levels' depths err with it.", "The remaining notes are on the crystal's structure and ground state.", "Sm is calculated as trivalent, with its 4f electrons held in the core, so their moment and levels are left out. Its PAW file is pslibrary's, regenerated with an added f projector that was set by agreement with VASP.", "Sm's empty 4f level may really lie below the conduction band, and narrow the gap.", "The gap in r²SCAN is usually too narrow, unless a real 4f level lies inside it.", "With spin–orbit coupling a gap in r²SCAN is usually too narrow, so it needn't be nearer the real one than the gap without.", "The ground state's values with spin–orbit coupling are our DFT code's without it, plus the changes that VASP finds in r²SCAN, since our DFT code can't add it with our PAW files that hold 4f electrons in the core."], "caution": "Some of these results are doubtful; see the notes after them.", "structure": {"origin_choice": 2, "cell": {"a": 9.506}, "sites": [["Pb", "8e", 0.3832, 0.3832, 0.3832], ["Sm", "4b", 0, 0, 0], ["Al", "12f", 0.5, 0.25, 0.75], ["O", "8e", 0.1404, 0.1404, 0.1404], ["O", "24k", 0.0928, 0.0928, 0.7642]], "relaxed_in": "r²SCAN", "starting_structure": "a measured one from the Crystallography Open Database"}, "values": {"host_band_gap_eV": 4.07, "stable_charges": [1, -1], "transition_levels": [{"charges": "+1/-1", "above_valence_band_eV": 1.29, "below_conduction_band_eV": 2.79}]}, "ground_state": {"method": "r²SCAN", "program": "our DFT code", "energy_above_hull_meV_per_atom": 18, "magnetic_order_without_4f_moments": "none"}, "notes_on_the_results": {"notes": ["The perfect crystal gains by a distortion that a defect or a carrier set off in another calculation, so it is probably unstable at 0 K, and these numbers are for the undistorted form.", "VASP then ran HSE06 on three of the defect's structures and on the perfect cell, with the atoms held. Those are the states that were stable in r²SCAN or might become so, and the hybrid hasn't tested any other charge. The valence-band top is the perfect cell's highest level, moved by r²SCAN's step from its k-point to the true top, and the gap of 4.1 eV is HSE06's by our DFT code. These values leave out spin–orbit coupling, which narrows the ground state's gap by 0.46 eV. The 4f electrons of Sm are held in the core, so any band edge, level or trapping that they would bring is left out.", "As the Fermi level rises through the gap, the defect's charge goes from +1 to −1. (+1/−1) lies 1.29 eV above the valence-band top and 2.79 eV below the conduction-band bottom. It takes more than one electron at once (negative U), and there the charge 0 lies 0.11 eV higher.", "Counting from the valence-band top, the study from r²SCAN's energies, in the same gap, has (+1/−1) at 1.27 eV.", "At a charge of −1, it has 6 O at 2.66 to 3.12 Å, where Pb had 6 O at 2.33 to 3.15 Å. At a charge of +1, it has 6 O at 2.32 to 2.52 Å, where Pb had 3 O at 2.33 Å.", "At a charge of +1 at least one starting structure didn't settle, or rearranged the whole cell, and is left out. Spin–orbit coupling is left out, and could move a level in the 6p shell of Tl by half an eV or more, though hardly one in its 6s shell.", "The remaining notes are on the crystal's structure and ground state.", "The ground state's band edges weren't searched for again with spin–orbit coupling, so its gap with that may be too wide."], "on_the_method": {"known_error": "Only two deep acceptors' levels were checked, which were 0.06 and 0.13 eV deeper than measured."}}, "run_times": {"this_property": ["Our DFT code, r²SCAN single point (56 atoms, 3×3×3 k-mesh): 30 s on 4 vCPUs (Intel Xeon).", "Our DFT code, HSE06 single point with band energies (56 atoms, 2×2×2 k-mesh, bands at 1 k-point): 3.1 min on 32 vCPUs (Intel Xeon).", "Our DFT code, r²SCAN single point with band energies (56 atoms, 3×3×3 k-mesh, bands at 4 k-points): 13 s on 16 vCPUs (Intel Xeon).", "Our DFT code, r²SCAN DFPT Γ-point phonons, permittivity and Born charges with their ground state (56 atoms, 3×3×3 k-mesh): 25 min on 16 vCPUs (AMD EPYC).", "pydefect, finite-size charge corrections, 10 runs: 1 to 2 s each on 4 vCPUs (AMD EPYC), summing to 19 s.", "Its runs, timed or not, include those on the perfect crystal, and the semilocal search for the defect's structures."]}}